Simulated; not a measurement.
{"formula": "ScAl3", "space_group": "Pm-3m", "property": "relaxed structure and ground state", "method": {"name": "vdW-DF2", "program": "VASP 6.6.1", "in_general": "The crystal is relaxed with density functional theory in VASP, a plane-wave PAW code, using vdW-DF2, a nonlocal van der Waals functional, with spin. DFT starts from a learned potential's guess (PET-MAD or PET-OMat) where that lies near the starting structure, and from the starting structure too where the guess goes far. A few collinear magnetic orders are tried wherever a moment survives, and the relaxation keeps the starting symmetry unless such an order lowers it. All this is at 0 K, for perfectly ordered crystals, without zero-point energy, spin–orbit coupling or a Hubbard U. VASP gives the energies, forces and stresses, and our own optimiser moves the atoms and the cell, with the stress corrected for the finite cutoff."}, "structure": {"cell": {"a": 4.139}, "sites": [["Sc", "1a", 0, 0, 0], ["Al", "3c", 0, 0.5, 0.5]], "relaxed_in": "vdW-DF2", "starting_structure": "a calculated one from the Materials Project", "before_relaxation": {"space_group": "Pm-3m", "cell": {"a": 4.088}, "sites": [["Sc", "1a", 0, 0, 0], ["Al", "3c", 0, 0.5, 0.5]]}}, "values": {"volume_Å3_per_atom": 17.73, "density_g_per_cm3": 2.95, "formation_energy_eV_per_atom": -0.455, "band_gap_eV": 0.0, "magnetic_order": "none"}, "notes_on_the_results": {"notes": ["Relaxed ScAl₃: space group Pm-3m, 4 atoms in the primitive cell, 17.73 Å³ per atom, 2.95 g/cm³", "Neighbours: Sc has 12 Al at 2.93 Å [cuboctahedron]. Al has 4 Sc at 2.93 Å and 8 Al at 2.93 Å [cuboctahedron].", "Formation energy: −0.455 eV per atom, from hcp Sc (space group P6_3/mmc) and fcc Al (space group Fm-3m).", "Magnetism: no moments survive from a start with parallel spins.", "Band gap (vdW-DF2): none, so it is a metal. The density of states at the Fermi level, averaged over about 0.1 eV, is 0.35 per eV per atom."]}, "run_times": {"this_calculation": ["VASP, vdW-DF2 single point (4 atoms, 54 k-points, spin-polarised, light settings): 10 s on 16 vCPUs (AMD EPYC).", "The learned potential PET-OMat, finite-difference Hessian to precondition DFT's relaxation, 2 runs (4 atoms): 11 to 13 s each on 4 vCPUs (AMD EPYC).", "VASP, vdW-DF2 relaxation, 2 runs (4 atoms): 36 s (256 k-points, 4 steps) and 53 s (1,458 k-points, 3 steps) on 16 vCPUs.", "VASP, vdW-DF2 single point with band energies (4 atoms, 686 k-points, bands at 78 k-points): 25 s on 16 vCPUs (AMD EPYC).", "Together these used 35 vCPU-minutes."]}}